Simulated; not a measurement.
{"title": "GeCl₄(g) + H* → GeCl₃* + HCl(g), at a surface Si atom on H-covered Si(001)-2×1", "sort": "exchange with a surface group", "process": "epitaxy on Si from the vapour, or its doping, pretreatment or contamination", "equation": "GeCl₄(g) + H* → GeCl₃* + HCl(g)", "surface": "H-covered Si(001)-2×1: rows of dimers, eight to a cell. Each dangling bond bears H. The site is a surface Si atom. In the equation, * marks a group on the surface.", "molecules": ["germanium tetrachloride"], "series": [{"series": "exchange with a surface group, as the reaction changes (crystal: Si; face: (001)-2×1; cover of the other sites: H; at a surface Si atom)", "what_changes": "the reaction", "here": "GeCl₄(g) + H* → GeCl₃* + HCl(g)"}, {"series": "exchange with a surface group, as the crystal changes (reaction: GeCl₄(g) + H* → GeCl₃* + HCl(g); face: (001)-2×1; cover of the other sites: H)", "what_changes": "the crystal", "here": "Si, at a surface Si atom"}, {"series": "exchange with a surface group, as the face changes (reaction: GeCl₄(g) + H* → GeCl₃* + HCl(g); crystal: Si; cover of the other sites: H; at a surface Si atom)", "what_changes": "the face", "here": "(001)-2×1"}, {"series": "exchange with a surface group, as the site's atoms change (reaction: GeCl₄(g) + H* → GeCl₃* + HCl(g); crystal: Si; face: (001)-2×1; cover of the other sites: H)", "what_changes": "the site's atoms", "here": "at a surface Si atom"}], "method": {"slab": "The slab has 7 atomic layers, and was built at the bulk's r²SCAN+rVV10 lattice constants. Its lowest two layers are held, as is the underside's ending of H. The top's reconstruction and cover were chosen, and weren't tested against others. For this record DFT relaxed all but the 64 held atoms of the slab's 160 (Si₁₁₂H₄₈), in a periodic cell of 15.37 by 15.37 Å at 90° (2.36 nm²) that is 27.5 Å high.", "dft": "Plane-wave PAW DFT in our DFT code, with a cutoff of 510 eV (around which the plane waves fade out), the single k-point (0.25, 0.25), Gaussian smearing of 0.02 eV and a dipole correction. Each gas is one molecule in a box, at the same cutoff. Structures were converged on r²SCAN+rVV10's own forces, to 0.03 eV/Å unless a doubt says otherwise, by our optimiser, in which a learned potential only chooses the next point. Each energy is then a single point with a search for lower electronic states, magnetic ones included. The values in HSE06-D3(BJ), rev-vdW-DF2, RPBE and ωB97M-V are such single points on r²SCAN+rVV10's structures, and not those methods' own minima or saddles. RPBE has no dispersion term, so can put a state that dispersion binds, as it does a large adsorbed molecule, far too high.", "search": "Paths were searched with the potential PET-MAD (PET-MAD-S 1.6, learned from r²SCAN without spin), with D3(BJ) added. From 1 choice of reacting atoms it relaxed 112 poses with the bonds half made, tried to climb from 16 of them to saddles, and drove the bonds from 10 other starts, and found 8 paths, repeats included. 2 of the lowest paths were then tried in DFT. The record gives one that runs downhill from the gas if there is one, and otherwise the lowest, preferring those without side reactions. Each saddle has a negative curvature in DFT, and was followed down on both sides. A lower path, or another reaction altogether, may exist. Any barrier between the gas and the path's start wasn't searched for in DFT.", "clusters": "A value “on a cluster” is the slab's in ωB97M-V, plus the named method's less ωB97M-V's on H10Cl4GeSi4, which is cut from each structure around the reacting atoms, with H on its 8 cut bonds. A gas is its own cluster. Those runs are our DFT code's, all-electron and scalar-relativistic, with the functionals in x2c-TZVPPall with added diffuse functions, and with no counterpoise correction. CCSD(T) is on restricted Hartree–Fock orbitals, with a frozen core and frozen natural orbitals, in x2c-TZVPPall, and MP2 adds the step to x2c-QZVPPall with diffuse functions, without extrapolating. Whatever the cluster leaves out, such as most of a molecule's binding by dispersion, stays the hybrid's. As a test of the cut, the change from r²SCAN+rVV10 to ωB97M-V in the barrier differs by 0.06 eV between cluster and slab, or 4% of that value.", "zero_point_terms": "They are harmonic, from the vibrations of 11 atoms at and around the reacting bonds, with all the others held. Each is for r²SCAN+rVV10's own states, and needn't suit a method whose value is between others.", "warnings": "The optimiser's points go through the program's interface for dynamics, which can warn of a trajectory's energy whenever the search jumps to an unrelated structure. A real change of electronic state at a given structure shows against its single point, and is then listed as a doubt."}, "known_errors": ["This sort of step hasn't been checked against measurements. Where 17 of our saddles' energies from the gas were set against experiments, mostly for small molecules on silicon and metals, r²SCAN+rVV10 was off by 0.38 eV on average (70% of their mean size), and too low in 16. On the same structures the error was 0.30 eV (55%) in rev-vdW-DF2, 0.28 eV (51%) in RPBE.", "In 94 random steps of this kind, a second search with two to four times the tries found a path more than 0.1 eV lower, or one with no barrier, in 6, where barriers averaged 1.0 eV. Six slower ones hadn't ended, and neither search can find a mechanism that wasn't among its routes.", "On our structures, mostly of non-metals, VASP's single points repeated 133 of r²SCAN+rVV10's barriers to 0.008 eV on average (1% of their mean size), and 159 reaction energies to 0.012 eV (1%). A finer k-mesh moved such values by under 0.01 eV on average (under 1%), and by 0.17 eV at most.", "Energies are electronic ones, extrapolated to no smearing, with no zero-point, thermal or entropy terms and no spin–orbit coupling. They hold for this slab and coverage, and the slab's size wasn't varied for this case."], "reacting_bonds": {"site_and_mechanism": "the two bonds swap partners", "bonds_to_form": ["Ge161–Si11", "Cl162–H159"], "bonds_to_break": ["Ge161–Cl162", "Si11–H159"]}, "outcome": "One saddle was found on the path.", "values": [{"quantity": "barrier", "definition": "The energy of the saddle less that of the path's start.", "eV": {"r²SCAN+rVV10": 1.64, "CCSD(T) on a cluster": 1.91, "HSE06-D3(BJ)": 1.64, "rev-vdW-DF2": 1.46, "RPBE": 2.03, "ωB97M-V": 1.84}, "agreement": "The slab's 4 methods with dispersion span 0.38 eV, or 23% of r²SCAN+rVV10's value.", "zero_point_term_to_add_eV": {"r²SCAN+rVV10": -0.09}}, {"quantity": "saddle's energy from the gas", "definition": "The energy of the saddle less that of the reactants apart. It's negative where the saddle lies below the gas's level.", "eV": {"r²SCAN+rVV10": 1.32, "CCSD(T) on a cluster": 1.5, "HSE06-D3(BJ)": 1.16, "rev-vdW-DF2": 1.14, "RPBE": 2.36, "ωB97M-V": 1.42}, "agreement": "The slab's 4 methods with dispersion agree on the sign, and span 0.28 eV, or 21% of r²SCAN+rVV10's value. RPBE, without dispersion, has the same sign as r²SCAN+rVV10.", "zero_point_term_to_add_eV": {"r²SCAN+rVV10": -0.08}}, {"quantity": "reverse barrier", "definition": "The energy of the saddle less that of the path's end.", "eV": {"r²SCAN+rVV10": 1.75, "CCSD(T) on a cluster": 1.99, "HSE06-D3(BJ)": 1.85, "rev-vdW-DF2": 1.66, "RPBE": 1.97, "ωB97M-V": 1.9}, "agreement": "The slab's 4 methods with dispersion span 0.24 eV, or 14% of r²SCAN+rVV10's value.", "zero_point_term_to_add_eV": {"r²SCAN+rVV10": -0.08}}, {"quantity": "largest rise", "definition": "Each method's own largest rise from one state to a later one, between the reactants and the products, among the states that it calculated. In r²SCAN+rVV10 it's from the path's start to the saddle.", "eV": {"r²SCAN+rVV10": 1.64, "CCSD(T) on a cluster": 1.91, "HSE06-D3(BJ)": 1.64, "rev-vdW-DF2": 1.46, "RPBE": 2.36, "ωB97M-V": 1.84}, "agreement": "The slab's 4 methods with dispersion span 0.38 eV, or 23% of r²SCAN+rVV10's value.", "zero_point_term_to_add_eV": {"r²SCAN+rVV10": -0.09}}, {"quantity": "adsorption energy", "definition": "The energy of the path's start less that of the reactants apart. It's negative where the gas binds, before it reacts. Only places near the reacting sites were searched.", "eV": {"r²SCAN+rVV10": -0.32, "CCSD(T) on a cluster": -0.41, "HSE06-D3(BJ)": -0.48, "rev-vdW-DF2": -0.32, "RPBE": 0.33, "ωB97M-V": -0.42}, "agreement": "The slab's 4 methods with dispersion agree on the sign, and span 0.16 eV, or 50% of r²SCAN+rVV10's value. RPBE, without dispersion, has the opposite sign to r²SCAN+rVV10.", "zero_point_term_to_add_eV": {"r²SCAN+rVV10": 0.01}}, {"quantity": "reaction energy", "definition": "The energy of the products apart less that of the reactants apart. It's negative where the step releases energy. The surface after was relaxed from this path's end, and may not be in its lowest form.", "eV": {"r²SCAN+rVV10": -0.25, "CCSD(T) on a cluster": -0.35, "HSE06-D3(BJ)": -0.52, "rev-vdW-DF2": -0.36, "RPBE": 0.21, "ωB97M-V": -0.33}, "agreement": "The slab's 4 methods with dispersion agree on the sign, and span 0.27 eV, or 108% of r²SCAN+rVV10's value. RPBE, without dispersion, has the opposite sign to r²SCAN+rVV10.", "zero_point_term_to_add_eV": {"r²SCAN+rVV10": -0.05}}, {"quantity": "reaction energy before anything leaves", "definition": "The energy of the path's end less that of the reactants apart.", "eV": {"r²SCAN+rVV10": -0.42, "CCSD(T) on a cluster": -0.49, "HSE06-D3(BJ)": -0.69, "rev-vdW-DF2": -0.51, "RPBE": 0.39, "ωB97M-V": -0.49}, "agreement": "The slab's 4 methods with dispersion agree on the sign, and span 0.27 eV, or 64% of r²SCAN+rVV10's value. RPBE, without dispersion, has the opposite sign to r²SCAN+rVV10.", "zero_point_term_to_add_eV": {"r²SCAN+rVV10": 0.0}}, {"quantity": "desorption energy of what leaves", "definition": "The energy of the products apart less that of the path's end. It includes the surface's relaxation afterwards, and no barrier to it was searched for.", "eV": {"r²SCAN+rVV10": 0.17, "CCSD(T) on a cluster": 0.14, "HSE06-D3(BJ)": 0.17, "rev-vdW-DF2": 0.15, "RPBE": -0.19, "ωB97M-V": 0.15}, "agreement": "The slab's 4 methods with dispersion agree on the sign, and span 0.02 eV, or 12% of r²SCAN+rVV10's value. RPBE, without dispersion, has the opposite sign to r²SCAN+rVV10.", "zero_point_term_to_add_eV": {"r²SCAN+rVV10": -0.05}}], "rate_constants": {"about": "log₁₀ of rates in s⁻¹ over one saddle at one site, by harmonic transition-state theory. Each takes its method's energies, and r²SCAN+rVV10's quantum vibrations of the atoms that the zero-point terms cover, with those under 50 cm⁻¹ raised to that. The spread is that of the methods with dispersion. It isn't the whole error, since tunnelling, other paths, anharmonic motion and the other atoms' entropy are left out. None is given where a barrier is too low for the theory, or from a molecule that the method binds by under 3kT. They haven't been checked against measurements, and aren't rates of growth or etching.", "tables": [{"of": "From the gas over the saddle. It's for a free site and an ideal gas at 1 Torr, and holds while adsorbed molecules mostly desorb again. None is given where they would mostly fill the site.", "rates": [{"celsius": 400, "log10_per_second": {"r²SCAN+rVV10": -7.4, "CCSD(T) on a cluster": -8.8, "HSE06-D3(BJ)": -6.2, "rev-vdW-DF2": -6.1, "RPBE": -15.2, "ωB97M-V": -8.1}, "spread_in_decades": 2.7}, {"celsius": 600, "log10_per_second": {"r²SCAN+rVV10": -5.0, "CCSD(T) on a cluster": -6.1, "HSE06-D3(BJ)": -4.1, "rev-vdW-DF2": -4.0, "RPBE": -11.0, "ωB97M-V": -5.6}, "spread_in_decades": 2.1}, {"celsius": 800, "log10_per_second": {"r²SCAN+rVV10": -3.5, "CCSD(T) on a cluster": -4.3, "HSE06-D3(BJ)": -2.7, "rev-vdW-DF2": -2.6, "RPBE": -8.3, "ωB97M-V": -3.9}, "spread_in_decades": 1.7}, {"celsius": 1000, "log10_per_second": {"r²SCAN+rVV10": -2.4, "CCSD(T) on a cluster": -3.1, "HSE06-D3(BJ)": -1.7, "rev-vdW-DF2": -1.6, "RPBE": -6.5, "ωB97M-V": -2.7}, "spread_in_decades": 1.5}]}, {"of": "From the path's start over the saddle. The molecule can desorb instead, so this doesn't rank gases by how readily they react.", "rates": [{"celsius": 400, "log10_per_second": {"r²SCAN+rVV10": 1.5, "CCSD(T) on a cluster": -0.5, "HSE06-D3(BJ)": 1.6, "rev-vdW-DF2": 2.9, "RPBE": null, "ωB97M-V": 0.1}, "spread_in_decades": 3.4}, {"celsius": 600, "log10_per_second": {"r²SCAN+rVV10": 4.3, "CCSD(T) on a cluster": 2.7, "HSE06-D3(BJ)": 4.3, "rev-vdW-DF2": 5.3, "RPBE": null, "ωB97M-V": 3.1}, "spread_in_decades": 2.6}, {"celsius": 800, "log10_per_second": {"r²SCAN+rVV10": 6.0, "CCSD(T) on a cluster": 4.7, "HSE06-D3(BJ)": 6.0, "rev-vdW-DF2": 6.8, "RPBE": null, "ωB97M-V": 5.1}, "spread_in_decades": 2.1}, {"celsius": 1000, "log10_per_second": {"r²SCAN+rVV10": null, "CCSD(T) on a cluster": 6.1, "HSE06-D3(BJ)": 7.2, "rev-vdW-DF2": null, "RPBE": null, "ωB97M-V": 6.4}}]}]}, "states": {"about": "All of these are r²SCAN+rVV10's, unless a key names another method. An atom's number is its place in the cell, and a bonded neighbour is any atom within about 1.3 times the sum of the covalent radii, which at a saddle can be a mere contact. Energies count from the surface before the step, with any arriving gas far away. An imaginary wavenumber is from DFT's curvature along a direction that the optimiser's model gave, so its size is a lower limit. Stiff vibrations are the harmonic ones above 1300 cm⁻¹, of the atoms around the reacting bonds alone. Bader's charges are left out where their basins were doubtful, and on a slab with covalent bonds between like atoms, where their signs can mislead. Löwdin's are on another scale, and are too positive by the electrons that their orbitals miss, as their mean shows. A slab's gap and edges are those of the whole thin slab at its k-points, surface states and underside included, so they aren't the material's own. Those points omit Γ, so they can overstate even the slab's gap, and serve only to compare states. Where a molecule has no bound empty level, its LUMO is a state of its box. The dipole is the whole cell's, and is positive where its positive end is on top.", "in_order": [{"state": "the surface before the step", "is": "a minimum", "lengths_Å": {"Si11–H159": 1.49}, "stiff_vibrations_per_cm": [2154, 2161], "bonded_neighbours_Å": {"Si11": "H159 1.49, Si23 2.36, Si27 2.36, Si12 2.41", "H159": "Si11 1.49"}, "loewdin_charges_e": {"Si11": 0.15, "H159": -0.04, "mean of all atoms": 0.04}, "gap_eV": {"r²SCAN+rVV10": 1.98, "HSE06-D3(BJ)": 2.43}, "band_edges_from_the_vacuum_eV": {"r²SCAN+rVV10": {"highest_filled": -5.37, "lowest_empty": -3.4}, "HSE06-D3(BJ)": {"highest_filled": -5.62, "lowest_empty": -3.19}}, "dipole_e_Å": 0.21}, {"state": "the arriving gas", "is": "a molecule of GeCl₄", "lengths_Å": {"Ge161–Cl162": 2.11}, "bonded_neighbours_Å": {"Ge161": "Cl162 2.11, Cl163 2.11, Cl164 2.11, Cl165 2.11", "Cl162": "Ge161 2.11"}, "loewdin_charges_e": {"Ge161": 1.06, "Cl162": -0.19, "mean of all atoms": 0.06}, "homo_lumo_gap_eV": {"r²SCAN+rVV10": 5.29, "HSE06-D3(BJ)": 6.33}}, {"state": "the path's start", "is": "a minimum", "energy_eV": -0.32, "lengths_Å": {"Ge161–Si11": 4.42, "Cl162–H159": 3.03, "Ge161–Cl162": 2.12, "Si11–H159": 1.49}, "stiff_vibrations_per_cm": [2156, 2203], "bonded_neighbours_Å": {"Si11": "H159 1.49, Si27 2.35, Si23 2.36, Si12 2.40", "H159": "Si11 1.49", "Ge161": "Cl163 2.12, Cl164 2.12, Cl165 2.12, Cl162 2.12", "Cl162": "Ge161 2.12"}, "loewdin_charges_e": {"Si11": 0.16, "H159": -0.07, "Ge161": 1.04, "Cl162": -0.19, "mean of all atoms": 0.04}, "gap_eV": {"r²SCAN+rVV10": 1.97, "HSE06-D3(BJ)": 2.43}, "dipole_e_Å": 0.21}, {"state": "the saddle", "is": "a saddle", "energy_eV": 1.32, "lengths_Å": {"Ge161–Si11": 2.91, "Cl162–H159": 2.04, "Ge161–Cl162": 3.02, "Si11–H159": 1.78}, "angles_deg": {"Cl162–Ge161–Si11": 72, "H159–Si11–Ge161": 31, "Ge161–Cl162–H159": 31, "Si11–H159–Cl162": 132}, "imaginary_wavenumber_per_cm": 521, "stiff_vibrations_per_cm": [1397, 2188], "bonded_neighbours_Å": {"Si11": "H159 1.78, Si23 2.33, Si27 2.34, Si12 2.40, Ge161 2.91", "H159": "Ge161 1.66, Si11 1.78", "Ge161": "H159 1.66, Cl163 2.12, Cl165 2.12, Cl164 2.16, Si11 2.91", "Cl162": "none"}, "loewdin_charges_e": {"Si11": 0.21, "H159": 0.04, "Ge161": 0.92, "Cl162": -0.53, "mean of all atoms": 0.04}, "gap_eV": {"r²SCAN+rVV10": 1.27, "HSE06-D3(BJ)": 1.76}, "dipole_e_Å": -0.12}, {"state": "the path's end", "is": "a minimum", "energy_eV": -0.42, "lengths_Å": {"Ge161–Si11": 2.39, "Cl162–H159": 1.3, "Ge161–Cl162": 3.99, "Si11–H159": 4.31}, "stiff_vibrations_per_cm": [2176, 2704], "bonded_neighbours_Å": {"Si11": "Si27 2.36, Si23 2.36, Si12 2.40, Ge161 2.39", "H159": "Cl162 1.30", "Ge161": "Cl165 2.15, Cl164 2.16, Cl163 2.19, Si11 2.39", "Cl162": "H159 1.30"}, "loewdin_charges_e": {"Si11": 0.03, "H159": 0.24, "Ge161": 0.77, "Cl162": -0.21, "mean of all atoms": 0.04}, "gap_eV": {"r²SCAN+rVV10": 1.96, "HSE06-D3(BJ)": 2.42}, "dipole_e_Å": -0.25}, {"state": "the surface after the step", "is": "a minimum", "lengths_Å": {"Ge161–Si11": 2.39}, "stiff_vibrations_per_cm": [2176], "bonded_neighbours_Å": {"Si11": "Si27 2.35, Si23 2.35, Si12 2.41, Ge161 2.39", "Ge161": "Cl163 2.16, Cl164 2.16, Cl165 2.17, Si11 2.39"}, "loewdin_charges_e": {"Si11": 0.03, "Ge161": 0.78, "mean of all atoms": 0.04}, "gap_eV": {"r²SCAN+rVV10": 1.96, "HSE06-D3(BJ)": 2.42}, "band_edges_from_the_vacuum_eV": {"r²SCAN+rVV10": {"highest_filled": -5.71, "lowest_empty": -3.75}, "HSE06-D3(BJ)": {"highest_filled": -5.97, "lowest_empty": -3.55}}, "dipole_e_Å": -0.24}, {"state": "the leaving gas", "is": "a molecule of HCl", "lengths_Å": {"Cl162–H159": 1.28}, "stiff_vibrations_per_cm": [2973], "bonded_neighbours_Å": {"H159": "Cl162 1.28", "Cl162": "H159 1.28"}, "loewdin_charges_e": {"H159": 0.28, "Cl162": -0.19, "mean of all atoms": 0.05}, "homo_lumo_gap_eV": {"r²SCAN+rVV10": 7.77, "HSE06-D3(BJ)": 8.29}}]}, "structures": {"about": "Positions in Å of the reacting groups and the atoms that hold them, with the vacuum along +z. The slab is periodic in its plane, so two bonded atoms may be printed a cell apart. The minima and saddles are r²SCAN+rVV10's.", "the path's start": "Si11 8.44 7.69 14.98; Si12 10.84 7.69 14.97; Si23 7.80 5.76 13.78; Si27 7.80 9.61 13.78; H159 7.97 7.69 16.39; Ge161 6.01 7.66 18.66; Cl162 5.75 5.93 17.47; Cl163 4.57 7.64 20.21; Cl164 7.96 7.65 19.50; Cl165 5.75 9.42 17.52", "the saddle": "Si11 8.54 7.68 14.75; Si12 10.92 7.67 14.96; Si23 7.76 5.70 13.78; Si27 7.77 9.66 13.77; H159 7.54 7.14 16.13; Ge161 7.61 8.10 17.48; Cl162 5.84 6.00 16.22; Cl163 7.61 6.79 19.14; Cl164 9.31 9.39 17.82; Cl165 5.92 9.38 17.41", "the path's end": "Si11 8.49 7.70 14.90; Si12 10.89 7.68 14.95; Si23 7.79 5.74 13.81; Si27 7.80 9.65 13.76; H159 6.53 5.51 18.05; Ge161 8.08 8.06 17.22; Cl162 5.43 5.10 17.49; Cl163 8.54 6.34 18.50; Cl164 9.44 9.57 17.99; Cl165 6.12 8.75 17.78"}, "run_times": ["relaxations with the learned potential PET-MAD and D3(BJ) (160 atoms): 26 s on 8 vCPUs (AMD EPYC).", "search for the step's paths with the learned potential PET-MAD and D3(BJ) (165 atoms): 3,306 s on 16 vCPUs (Intel Xeon).", "r²SCAN+rVV10 relaxation in our DFT code, with the learned potential PET-MAD choosing the steps, 4 runs (160 to 165 atoms): 46 to 96 s each on 16 vCPUs (AMD EPYC).", "r²SCAN+rVV10 single point in our DFT code, with a search for lower electronic states, 7 runs (160 to 165 atoms): 96 to 117 s each on 16 vCPUs (AMD EPYC).", "r²SCAN+rVV10 relaxation of a molecule in our DFT code, with the learned potential PET-MAD choosing the steps, 2 runs (2 to 5 atoms): 12 to 18 s each on 8 vCPUs (AMD EPYC).", "r²SCAN+rVV10 single point of a molecule in our DFT code, with a search for lower electronic states, 2 runs (2 to 5 atoms): 12 to 20 s each on 8 vCPUs (AMD EPYC).", "r²SCAN+rVV10 search for saddles and their ends in our DFT code, with the learned potential PET-MAD choosing the steps (165 atoms): 1,201 s on 16 vCPUs (AMD EPYC).", "rev-vdW-DF2 single point of a molecule in our DFT code, with a search for lower electronic states, 2 runs (2 to 5 atoms): 9 to 14 s each on 8 vCPUs (AMD EPYC).", "RPBE single point of a molecule in our DFT code, with a search for lower electronic states, 2 runs (2 to 5 atoms): 6 to 8 s each on 8 vCPUs (AMD EPYC).", "HSE06-D3(BJ) single point of a molecule in our DFT code, with a search for lower electronic states, 2 runs (2 to 5 atoms): 12 to 18 s each on 8 vCPUs (AMD EPYC).", "ωB97M-V single point of a molecule in our DFT code, with a search for lower electronic states, 2 runs (2 to 5 atoms): 38 to 93 s each on 8 vCPUs (AMD EPYC, Intel Xeon).", "rev-vdW-DF2 single point in our DFT code, with a search for lower electronic states (160 atoms): 60 s on 16 vCPUs (AMD EPYC).", "RPBE single point in our DFT code, with a search for lower electronic states (160 atoms): 47 s on 16 vCPUs (AMD EPYC).", "HSE06-D3(BJ) single point in our DFT code, with a search for lower electronic states (160 atoms): 34 s on one H200.", "ωB97M-V single point in our DFT code, with a search for lower electronic states (160 atoms): 67 s on one H200.", "rev-vdW-DF2 single points on 4 structures in our DFT code, with a search for lower electronic states (165 atoms): 447 s on 16 vCPUs (AMD EPYC).", "RPBE single points on 4 structures in our DFT code, with a search for lower electronic states (165 atoms): 328 s on 16 vCPUs (AMD EPYC).", "HSE06-D3(BJ) single points on 4 structures in our DFT code, with a search for lower electronic states (165 atoms): 93 s on one H200.", "ωB97M-V single points on 4 structures in our DFT code, with a search for lower electronic states (165 atoms): 319 s on one H100.", "r²SCAN+rVV10 force constants by finite differences in our DFT code, 5 runs (160 to 165 atoms): 451 to 767 s each on 16 vCPUs (AMD EPYC).", "r²SCAN+rVV10 force constants by finite differences in our DFT code, 2 runs (2 to 5 atoms): 21 to 67 s each on 8 vCPUs (AMD EPYC).", "single points of a molecule or a capped cluster in HSE06-D3(BJ), ωB97M-V, r²SCAN+rVV10, in a triple-zeta basis, in our DFT code, 7 runs (2 to 19 atoms): 3 to 38 s each on 8 vCPUs (AMD EPYC, Intel Xeon).", "CCSD(T) of a molecule or a capped cluster in a triple-zeta basis, with MP2 in a quadruple-zeta one, in our DFT code, 2 runs (2 to 14 atoms): 4 to 69 s each on 8 vCPUs (AMD EPYC, Intel Xeon).", "CCSD(T) of a molecule or a capped cluster in a triple-zeta basis, with MP2 in a quadruple-zeta one, in our DFT code, 2 runs (5 to 17 atoms): 20 to 78 s each on 16 vCPUs (AMD EPYC).", "CCSD(T) of a molecule or a capped cluster in a triple-zeta basis, with MP2 in a quadruple-zeta one, in our DFT code, 3 runs (19 atoms): 69 to 91 s each on 32 vCPUs (AMD EPYC, Intel Xeon)."]}